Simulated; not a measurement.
{"formula": "TlSnBr3", "space_group": "R3c", "property": "phonon spectrum", "method": {"name": "harmonic phonons by finite displacements in r²SCAN+rVV10", "program": "Our DFT code for the forces and phonopy 4.13 for the interpolation, with our own scripts for the force constants and sums", "known_error": "In our tests of r²SCAN, 11 of 136 crystals with a measured structure had an imaginary mode, and in 7 crystals whose lowest mode was at 20i to 73i cm⁻¹, VASP's lay within 9 cm⁻¹ of it."}, "notes": ["The LO–TO splitting is from Born charges and ε∞ found by perturbation theory in our DFT code with r²SCAN.", "The zone's boundary is listed only where a wave doubles the cell.", "A negative frequency is an imaginary one.", "Wavevectors q are in the reciprocal axes of the conventional cell.", "The vibrations are calculated without spin–orbit coupling, which can shift them with such heavy atoms.", "The remaining notes are on the crystal's structure and ground state.", "Without spin–orbit coupling, the gap in r²SCAN+rVV10 of a halide of Tl or Pb is typically about 10% too narrow.", "With spin–orbit coupling a gap in r²SCAN+rVV10 is usually too narrow, so it needn't be nearer the real one than the gap without."], "caution": "Some of these results are doubtful; see the notes after them.", "structure": {"cell": {"a": 8.468, "c": 16.605}, "sites": [["Tl", "6a", 0, 0, 0], ["Sn", "6a", 0, 0, 0.2526], ["Br", "18b", 0.0861, 0.3933, 0.3197]], "relaxed_in": "r²SCAN+rVV10", "starting_structure": "a calculated one from the Alexandria database"}, "values": {"has_imaginary_modes": true, "most_imaginary_frequency_cm-1": -9, "most_imaginary_at": "q = (1/4, 1/4, 0)", "highest_frequency_cm-1": 181, "optical_frequencies_at_gamma_cm-1": [30, 32, 32, 36, 36, 43, 43, 43, 44, 51, 51, 57, 69, 69, 75, 88, 88, 91, 91, 91, 106, 114, 114, 134, 148, 148, 181], "frequencies_at_zone_boundary_cm-1": {"q = (1/2, 0, 1/2)": [-3, -3, 23, 23, 30, 30, 38, 38, 44, 44, 51, 51, 56, 56, 60, 60, 76, 76, 84, 84, 93, 93, 106, 106, 132, 132, 142, 142, 172, 172], "q = (0, 1/2, 1)": [4, 10, 15, 25, 28, 30, 35, 38, 39, 41, 47, 52, 55, 58, 64, 72, 77, 81, 83, 88, 92, 96, 103, 105, 111, 115, 117, 151, 171, 175], "q = (0, 0, 3/2)": [14, 14, 20, 20, 20, 20, 46, 46, 46, 46, 49, 49, 65, 65, 65, 65, 78, 78, 91, 91, 91, 91, 96, 96, 131, 131, 131, 131, 174, 174]}, "dispersion_cm-1": {"(ζ, 0, 0)": {"ζ = 0": [0, 0, 0, 30, 32, 34, 36, 38, 43, 43, 43, 44, 51, 54, 57, 69, 73, 75, 88, 89, 91, 91, 106, 108, 114, 134, 137, 148, 171, 181], "ζ = 1/2*": [-6, 4, 22, 23, 29, 30, 36, 39, 42, 45, 50, 53, 56, 57, 59, 62, 76, 76, 82, 86, 91, 95, 104, 107, 124, 130, 137, 145, 173, 173], "ζ = 3/4*": [4, 12, 17, 21, 24, 29, 37, 42, 44, 45, 50, 52, 58, 59, 64, 67, 72, 81, 83, 89, 92, 93, 98, 105, 114, 130, 133, 144, 171, 177], "ζ = 3/2": [4, 10, 15, 25, 28, 30, 35, 38, 39, 41, 47, 52, 55, 58, 64, 72, 77, 81, 83, 88, 92, 96, 103, 105, 111, 115, 117, 151, 171, 175]}, "(ζ, ζ, 0)": {"ζ = 0": [0, 0, 0, 30, 32, 34, 36, 38, 43, 43, 43, 44, 51, 54, 57, 69, 73, 75, 88, 89, 91, 91, 106, 108, 114, 134, 137, 148, 171, 181], "ζ = 1/4": [-9, 13, 19, 24, 30, 30, 35, 40, 44, 44, 48, 52, 53, 56, 59, 63, 72, 79, 81, 87, 92, 95, 104, 109, 114, 136, 139, 147, 169, 175], "ζ = 1/3*": [3, 8, 21, 23, 26, 30, 38, 39, 41, 44, 51, 54, 54, 56, 62, 64, 74, 78, 83, 85, 92, 95, 104, 108, 115, 126, 131, 148, 171, 174], "ζ = 1/2": [4, 10, 15, 25, 28, 30, 35, 38, 39, 41, 47, 52, 55, 58, 64, 72, 77, 81, 83, 88, 92, 96, 103, 105, 111, 115, 117, 151, 171, 175]}, "(0, 0, ζ)": {"ζ = 0": [0, 0, 0, 30, 32, 32, 36, 36, 43, 43, 43, 51, 51, 52, 60, 69, 69, 81, 88, 88, 91, 91, 91, 106, 114, 114, 148, 148, 170, 181], "ζ = 3/4*": [7, 7, 10, 20, 29, 29, 39, 39, 45, 45, 46, 51, 54, 54, 65, 71, 71, 86, 88, 88, 88, 94, 94, 104, 116, 116, 145, 145, 169, 180], "ζ = 3/2": [14, 14, 20, 20, 20, 20, 46, 46, 46, 46, 49, 49, 65, 65, 65, 65, 78, 78, 91, 91, 91, 91, 96, 96, 131, 131, 131, 131, 174, 174]}}, "density_of_states": {"bin_width_cm-1": 10, "percent_of_modes": [3, 4, 10, 7, 10, 12, 5, 6, 7, 7, 6, 4, 3, 3, 4, 0, 0, 6, 0], "percent_imaginary": 1.6}, "mean_frequency_cm-1": null, "zero_point_energy_meV_per_atom": null, "vibrational_entropy_J_per_K_mol_atoms": null, "isochoric_heat_capacity_J_per_K_mol_atoms": null}, "ground_state": {"method": "r²SCAN+rVV10", "program": "our DFT code", "energy_above_hull_meV_per_atom": 44, "magnetic_order": "none"}, "notes_on_the_results": {"notes": ["The force constants are from frozen waves at 4 distinct wavevectors, on a superlattice that is at least 14 Å across. One more wave was calculated, where the interpolation was imaginary. 4 further waves were calculated apart, and the interpolation doesn't use them.", "There are imaginary modes at 3 of the 9 wavevectors that were calculated. The lowest calculated mode is 9i cm⁻¹ at q = (1/4, 1/4, 0). It has 49% of its kinetic energy on Br, 35% on Tl and 17% on Sn. Br moves furthest. So the crystal would probably distort at 0 K, unless zero-point motion prevents it. Heat can make such a structure stable, which harmonic phonons can't show.", "The optical frequencies at Γ are without the shift of the longitudinal modes, which takes none above the highest.", "The sums over the modes don't count as values, since they need every mode to be real. With every imaginary mode, which is 1.6% of all, taken as a real one of the same size, the sums over the zone give a mean frequency of 73 cm⁻¹, a zero-point energy of 13.7 meV per atom, and at 298 K an entropy of 57.4 and a heat capacity of 24.6 J/(K·mol of atoms). The lowest gap in the spectrum runs from 151 to 169 cm⁻¹.", "The dispersion's lines are in the reciprocal axes of the conventional cell, and run from Γ up to the wave that doubles the primitive cell. A point with * is interpolated, which is least sure for the lowest branches, and can make a real mode imaginary. At ζ = 0 the longitudinal modes have their shift for that direction. Here the interpolation may well make the lowest modes too soft.", "The remaining notes are on the crystal's structure and ground state.", "The crystal's relaxation moved far from the starting structure.", "Another structure of this formula, one built by analogy with a form of TlSnI₃, in space group Cmcm, lies 26 meV per atom below the crystal."]}, "run_times": {"this_property": ["Our DFT code, r²SCAN+rVV10 single point, 5 runs (10 atoms): from 17 s (4×4×4 k-mesh) to 35 s (64 k-points) on 4 vCPUs (Intel Xeon), summing to 2.0 min.", "Our DFT code, r²SCAN+rVV10 single point, 165 runs: from 7 s (10 atoms, 4×4×4 k-mesh) to 3.2 min (80 atoms, 8 k-points) on 16 vCPUs (Intel Xeon), summing to 1.8 h.", "Our DFT code, r²SCAN DFPT permittivity and Born charges with their ground state (10 atoms, 3×3×3 k-mesh, further k-points of its own for the field's response): 43 s on 4 vCPUs (Intel Xeon).", "phonopy, phonon spectrum and thermal properties from given force constants (10 atoms): 2 s on 4 vCPUs (Intel Xeon).", "phonopy, phonon density of states from given force constants (10 atoms): 2 s on 4 vCPUs (Intel Xeon).", "phonopy, phonon dispersion from given force constants (10 atoms): 2 s on 4 vCPUs (Intel Xeon).", "Together these used 29 vCPU-hours."]}}